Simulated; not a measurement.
{"formula": "AgAlTeSe", "space_group": "I2_12_12_1", "property": "point defect", "of": {"defect": "Mg on Al's site"}, "method": {"name": "HSE06 supercell at one k-point, with the atoms held where r²SCAN+rVV10 left them after a search in PBEsol, and corrected for its size", "program": "VASP 6.6.1, with our DFT code for the band gap and the permittivities, and pydefect 0.10.1 for the correction"}, "notes": ["Charges from +1 to −1 were calculated, in a supercell of 48 atoms whose images lie 11.4 Å apart. There, at one mean-value k-point, away from Γ, VASP relaxed eight defect structures with PBEsol, and then, with r²SCAN+rVV10, the best at each charge that the defect held. A relaxation stops, often at its first step in the second functional, once it is predicted to gain under 4 meV more in the first or 8 meV in the second, and that gain is counted. One that runs out of steps may have up to 50 meV left. The size correction (after Kumagai and Oba) uses a static permittivity of 8.8 to 9.2 by axis.", "Only the nearest neighbours are listed, so longer bonds may be left out.", "The remaining notes are on the crystal's structure and ground state.", "r²SCAN+rVV10 puts Cu's and Ag's filled d levels too high, so such a compound's gap is typically 0.6 to 1.1 eV too narrow, and can close.", "With spin–orbit coupling a gap in r²SCAN+rVV10 is usually too narrow, so it needn't be nearer the real one than the gap without."], "caution": "Some of these results are doubtful; see the notes after them.", "values": {"host_band_gap_eV": 2.07, "stable_charges": [0, -1], "transition_levels": [{"charges": "0/-1", "above_valence_band_eV": null, "below_conduction_band_eV": null}]}, "structure": {"cell": {"a": 6.078, "b": 6.281, "c": 11.382}, "sites": [["Ag", "4c", 0, 0.25, 0.1107], ["Al", "4c", 0, 0.25, 0.6164], ["Te", "4a", 0.7328, 0, 0.25], ["Se", "4b", 0.25, 0.9593, 0]], "relaxed_in": "r²SCAN+rVV10", "starting_structure": "a calculated one, made by putting other elements into a structure from the Materials Project or the Crystallography Open Database and relaxing it with the learned potential PET-OMat"}, "ground_state": {"method": "r²SCAN+rVV10", "program": "our DFT code", "energy_above_hull_meV_per_atom": 27, "magnetic_order": "none"}, "notes_on_the_results": {"notes": ["VASP then ran HSE06 on two of the defect's structures and on the perfect cell, with the atoms held. Those are the states that were stable in r²SCAN or might become so, and the hybrid hasn't tested any other charge. The valence-band top is the perfect cell's highest level, moved by r²SCAN's step from its k-point to the true top, and the gap of 2.1 eV is HSE06's by our DFT code. These values leave out spin–orbit coupling, which narrows the ground state's gap by 0.14 eV.", "A carrier is widely spread in the hybrid. In so small a cell its exchange with itself and the size correction then make its level too deep, so that isn't settled. In our tests such acceptors came out 0.15 to 0.35 eV deeper than measured.", "As the Fermi level rises through the gap, the defect's charge goes from 0 to −1. (0/−1) isn't settled, and came out 0.28 eV above the valence-band top and 1.79 eV below the conduction-band bottom. No positive state was found to be stable in the gap.", "Counting from the valence-band top, the study from r²SCAN+rVV10's energies, in the same gap, has (0/−1) shallow, about 0.095 eV from the valence-band top by a hydrogen-like model.", "At a charge of −1, it has 2 Se at 2.53 Å and 2 Te at 2.73 Å, where Al had 2 Se at 2.41 Å and 2 Te at 2.60 Å. At a charge of 0, with one unpaired electron, it has 2 Se at 2.53 Å and 2 Te at 2.74 Å, where Al had 2 Se at 2.41 Å and 2 Te at 2.60 Å.", "At a charge of 0 a carrier has a wide orbital, which in so small a cell gains up to 0.10 eV too much by exchange with itself, so it may be bound that much less."], "on_the_method": {"known_error": "Only two deep acceptors' levels were checked, which were 0.06 and 0.13 eV deeper than measured."}}, "run_times": {"this_property": ["Our DFT code, r²SCAN single point, 2 runs (8 atoms): 12 s (48 k-points) and 19 s (180 k-points) on 4 vCPUs (AMD EPYC).", "Our DFT code, r²SCAN single point with band energies, 2 runs (8 atoms, 48 k-points): 9 s (bands at 4 k-points) and 21 s (bands at 76 k-points) on 4 vCPUs (AMD EPYC).", "Our DFT code, HSE06 single point with band energies (8 atoms, 48 k-points, bands at 2 k-points): 57 s on 16 vCPUs (AMD EPYC).", "Our DFT code, r²SCAN single point with band energies (8 atoms, 5×5×5 k-mesh, bands at 4 k-points): 12 s on 4 vCPUs (AMD EPYC).", "Our DFT code, r²SCAN DFPT Γ-point phonons, permittivity and Born charges with their ground state (8 atoms, 72 k-points, 6×6×6 k-mesh for the density and further k-points of its own for the field's response): 56 s on 16 vCPUs (AMD EPYC).", "pydefect, finite-size charge corrections, 8 runs: 2 to 3 s each on 4 vCPUs (Intel Xeon), summing to 18 s.", "Its runs, timed or not, include those on the perfect crystal, and the semilocal search for the defect's structures."]}}